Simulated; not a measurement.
{"formula": "Ca2BiGaO6", "space_group": "P2_1/c", "property": "point defect", "of": {"defect": "La on Ca's site"}, "method": {"name": "HSE06 supercell at one k-point, with the atoms held where r²SCAN left them after a search in PBEsol, and corrected for its size", "program": "VASP 6.6.1, with our DFT code for the band gap and the permittivities, and pydefect 0.10.1 for the correction"}, "notes": ["Charges from +1 to −1 were calculated, in a supercell of 80 atoms whose images lie 11.0 Å apart. There, at one mean-value k-point, away from Γ, VASP relaxed ten defect structures with PBEsol, and then, with r²SCAN, the best at each charge that the defect held. A relaxation stops, often at its first step in the second functional, once it is predicted to gain under 4 meV more in the first or 8 meV in the second, and that gain is counted. One that runs out of steps may have up to 50 meV left. The size correction (after Kumagai and Oba) uses a static permittivity of 17 to 24 by axis.", "Only the nearest neighbours are listed, so longer bonds may be left out.", "A shallow level's depth isn't the hybrid's own, since the model takes its mass and permittivity from the study in r²SCAN. In such a compound of Bi, HSE06's gap may be too wide as well as too narrow, and the levels' depths err with it.", "The remaining notes are on the crystal's structure and ground state.", "The gap in r²SCAN is typically 20 to 30% too narrow, by our tests."], "caution": "Some of these results are doubtful; see the notes after them.", "values": {"host_band_gap_eV": 2.75, "stable_charges": [1, 0], "further_charges_may_be_stable": true, "transition_levels": [{"charges": "+1/0", "above_valence_band_eV": 2.72, "below_conduction_band_eV": 0.02, "kind": "shallow donor"}]}, "structure": {"cell": {"a": 5.487, "b": 5.65, "c": 9.539, "beta": 124.71}, "sites": [["Ca", "4e", 0.2663, 0.0554, 0.7512], ["Bi", "2a", 0, 0, 0], ["Ga", "2d", 0.5, 0, 0.5], ["O", "4e", 0.1553, 0.0369, 0.2575], ["O", "4e", 0.2585, 0.6955, 0.0529], ["O", "4e", 0.3626, 0.2083, 0.0536]], "relaxed_in": "r²SCAN", "starting_structure": "a calculated one from the Alexandria database"}, "ground_state": {"method": "r²SCAN", "program": "our DFT code", "energy_above_hull_meV_per_atom": 8, "magnetic_order": "none"}, "notes_on_the_results": {"notes": ["VASP then ran HSE06 on two of the defect's structures and on the perfect cell, with the atoms held. Those are the states that were stable in r²SCAN or might become so, with any other spin that lay lowest in PBEsol but that neither of the two could hold, and the hybrid hasn't tested any other charge. The valence-band top is the perfect cell's highest level, moved by r²SCAN's step from its k-point to the true top, and the gap of 2.7 eV is HSE06's by our DFT code. These values leave out spin–orbit coupling, which widens the ground state's gap by 0.02 eV.", "As the Fermi level rises through the gap, the defect's charge goes from +1 to 0. (+1/0) is shallow: no deeper state of its electron was found, and a hydrogen-like model with a calculated band mass of 0.62 free-electron masses binds it by roughly 0.023 eV. No negative state was found to be stable in the gap.", "Counting from the valence-band top, the study from r²SCAN's energies, in the same gap, has (+1/0) shallow, about 0.023 eV from the conduction-band bottom by a hydrogen-like model.", "At a charge of +1, it has 8 O at 2.37 to 2.72 Å, where Ca had 8 O at 2.33 to 2.80 Å.", "In HSE06 some of the charge is in a band at a charge of 0, so that state is left out.", "Where La has a partly filled d or f shell, its levels are less sure, since its structures and spins come from semilocal functionals, and a hybrid too can misplace such a shell. At a charge of −1 the extra electrons spread widely from each of the search's usual starting structures that settled in PBEsol, whose conduction band lies too low. So four distorted starting structures were relaxed again at a k-point where that band lies 0.27 eV higher. None gave a settled structure with those electrons localised in the gap. A DX centre isn't ruled out.", "These further numbers aren't settled. A state at a charge of 0 isn't counted, since some of the charge is in a band. If it is counted, then by HSE06's own states, at +1 and 0, (+1/0) lies 0.25 eV inside the conduction band. The energy of so spread an electron depends on the cell. At its one k-point, the perfect crystal's lowest empty level lies 0.45 eV above the conduction-band bottom, and the electron gains up to 0.13 eV by exchange with itself."], "on_the_method": {"known_error": "Twenty donors' levels were 0.13 eV from measured ones on average, but the eight deeper than 0.1 eV were 0.3 off and the worst 1.2."}}, "run_times": {"this_property": ["Our DFT code, r²SCAN single point (20 atoms, 36 k-points): 17 s on 4 vCPUs (Intel Xeon).", "Our DFT code, HSE06 single point with band energies (20 atoms, 40 k-points, bands at 3 k-points): 2.1 min on 16 vCPUs (Intel Xeon).", "Our DFT code, r²SCAN single point with band energies (20 atoms, 72 k-points, bands at 4 k-points): 31 s on 4 vCPUs (Intel Xeon).", "Our DFT code, r²SCAN DFPT Γ-point phonons, permittivity and Born charges with their ground state (20 atoms, 75 k-points, further k-points of its own for the field's response): 2.8 min on 16 vCPUs (Intel Xeon).", "pydefect, finite-size charge corrections, 10 runs: 2 to 3 s each on 4 vCPUs (AMD EPYC), summing to 21 s.", "Its runs, timed or not, include those on the perfect crystal, and the semilocal search for the defect's structures."]}}